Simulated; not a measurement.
{"formula": "BaCa6", "space_group": "C2/m", "property": "relaxed structure and formation energy", "method": {"name": "r²SCAN", "program": "dft", "known_error": "On alloys and other crystals with few anions or none in our tests, it missed measured formation enthalpies by 0.05 eV per atom and volumes by 1.5% on average. Its competing phases and elements may have used any of our builds. Put on one zero, their energies agreed within 0.13 meV per atom in nine of ten, but about one magnetic run in fifty ended in another state."}, "notes": ["A learned potential took the relaxation's first steps, and DFT finished it. No distortion of lower symmetry was looked for, except any that an order of spins or orbitals brings, so the crystal may be unstable against one.", "The hull is built from a list of measured and predicted phases of these elements, in the same method. Most of those were relaxed by a learned potential and then loosely by DFT, which in a few left the potential's cell as it was.", "The states at the Fermi level are averaged over about 0.1 eV.", "A label such as Ca1 counts that element's sites, in the structure's order.", "The formation energy is relative to bcc Ba and fcc Ca."], "caution": "Some of these results are doubtful; see the notes after them.", "structure": {"cell": {"a": 17.613, "b": 4.001, "c": 9.843, "beta": 111.61}, "sites": [["Ba", "2a", 0, 0, 0], ["Ca", "4i", 0.1453, 0, 0.4264], ["Ca", "4i", 0.2778, 0, 0.8529], ["Ca", "4i", 0.4265, 0, 0.2978]], "relaxed_in": "r²SCAN", "before_relaxation": {"source": "a calculated one from the Alexandria database", "space_group": "R-3", "cell": {"a": 16.684, "c": 3.853}, "sites": [["Ba", "3a", 0, 0, 0], ["Ca", "18f", 0.0501, 0.2433, 0.6474]]}}, "values": {"formation_energy_eV_per_atom": 0.016, "energy_above_hull_meV_per_atom": 16, "cohesive_energy_eV_per_atom": 2.06, "band_gap_eV": 0.0, "states_at_fermi_level_per_eV_per_atom": 0.98, "unenhanced_sommerfeld_coefficient_mJ_per_K2_per_mol_of_atoms": 2.32, "density_g_per_cm3": 1.95, "volume_Å3_per_atom": 46.06, "magnetic_order": "antiferromagnetic", "kind_of_order_is_decided_in_this_method": true, "net_moment_μB_per_formula_unit": 0.0, "dimensions_of_bonding": 3, "is_polar": false, "nearest_neighbours_Å": {"Ca–Ca": 3.87, "Ba–Ba": 4.0}, "neighbours": {"Ba": "2 Ba at 4.00 Å and 10 Ca (2 at 4.03, 4 at 4.13 and 4 at 4.15 Å) [cuboctahedron]", "Ca1": "11 Ca at 3.94 to 4.11 Å and 1 Ba at 4.03 Å [cuboctahedron]", "Ca2": "10 Ca at 3.90 to 4.19 Å and 2 Ba at 4.15 Å [cuboctahedron]", "Ca3": "10 Ca at 3.87 to 4.19 Å and 2 Ba at 4.13 Å [cuboctahedron]"}, "lowest_mixture_of_other_formulas": [{"formula": "Ca", "share_of_atoms": 0.857}, {"formula": "Ba", "share_of_atoms": 0.143}], "energy_above_that_mixture_meV_per_atom": 16}, "notes_on_the_results": {"notes": ["The crystal's relaxation began in space group R-3 with 7 atoms in the primitive cell, and didn't keep that symmetry.", "Another structure of this formula, one from Alexandria in space group R-3, lies 9 meV per atom above the crystal.", "DFT often gives a metal weak moments that the real one lacks, so this one's may not be real.", "Against the structure on which the magnetic orders were first compared, the lowest one's relaxation strains the crystal by up to 23.2% and shifts atoms by up to 0.14 Å."]}, "run_times": {"relaxation_and_ground_state": ["The learned potential PET-MAD, first guess at the structure, which DFT may not use (7 atoms): 11 s on 4 vCPUs (AMD EPYC).", "r²SCAN single point, 4 runs (7 atoms): from 9 s (135 k-points, light settings) to 25 s (160 k-points, spin-polarised, light settings) on 4 vCPUs (AMD EPYC), summing to 75 s.", "r²SCAN single point, 5 runs (14 atoms, spin-polarised): from 12 s to 59 s (both of those: 80 k-points, light settings) on 16 vCPUs (AMD EPYC), summing to 2.8 min.", "r²SCAN relaxation, 7 runs (spin-polarised): from 28 s (7 atoms, 270 k-points, 2 steps) to 4.8 min (14 atoms, 168 k-points, 3 steps) on 16 vCPUs (AMD EPYC), summing to 16 min.", "r²SCAN single point with band energies (14 atoms, 168 k-points, bands at 172 k-points, spin-polarised): 2.1 min on 16 vCPUs (AMD EPYC).", "Together these used 5.8 vCPU-hours."]}}